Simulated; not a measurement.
{"formula": "MnPtCu4", "space_group": "C2/m", "property": "magnetic ground state among collinear orders", "method": {"name": "r²SCAN", "program": "dft", "known_error": "On metals of V to Ni other than oxides and halides in our tests, it told rightly whether a magnet has a net moment or is an antiferromagnet in 82 of 96, made strong magnets' net moments 14% too large on average, and gave moments to 13 of 22 that have no magnetic order. Its competing phases and elements may have used any of our builds. Put on one zero, their energies agreed within 0.13 meV per atom in nine of ten, but about one magnetic run in fifty ended in another state."}, "notes": ["The moments are spins alone, and a site's is that within a sphere whose radius is about 0.4 of its atom's shortest bond.", "A label such as Cu1 counts that element's sites, in the structure's order.", "The values with spin–orbit coupling rest on a further run, with no atom moved and the spins started along c. All the others leave it out.", "Plain r²SCAN's moments in the antiferromagnetic metals that we tested were about right where the measured ones are large, but 1 to 2 μB too high where those are about 2 μB or less. Plain r²SCAN also gives moments, small or large, to many metals that have no magnetic order."], "caution": "Some of these results are doubtful; see the notes after them.", "values": {"magnetic_order": "antiferromagnetic", "kind_of_order_is_decided_in_this_method": false, "net_moment_μB_per_formula_unit": 0.0, "site_moments_μB": {"Mn": [3.97, -3.97], "Cu1": [0.05, -0.05], "Cu2": [0.04, -0.04]}, "with_spin_orbit": {"sizes_of_spin_moments_μB": {"Mn": 3.96}}, "without_it_on_the_same_k_points": {"sizes_of_spin_moments_μB": {"Mn": 3.97}}, "list_of_orders": [{"order": "the ground state's order (spins opposed in none of the Mn–Mn pairs at 3.69 Å, none at 4.56 Å and all at 5.24 Å)", "energy_meV_per_magnetic_atom": -5.6}, {"order": "parallel spins", "energy_meV_per_magnetic_atom": 0}, {"order": "spins opposed in none of the Mn–Mn pairs at 3.69 Å, all at 4.56 Å and none at 5.24 Å", "energy_meV_per_magnetic_atom": 4.9}, {"order": "spins opposed in half of the Mn–Mn pairs at 3.69 Å, 1/4 at 4.56 Å and all at 5.24 Å", "energy_meV_per_magnetic_atom": 19.3}, {"order": "spins opposed in all of the Mn–Mn pairs at 3.69 Å, half at 4.56 Å and all at 5.24 Å", "energy_meV_per_magnetic_atom": 27}]}, "structure": {"cell": {"a": 8.329, "b": 3.696, "c": 5.228, "beta": 108.52}, "sites": [["Mn", "2a", 0, 0, 0], ["Pt", "2c", 0, 0, 0.5], ["Cu", "4i", 0.3303, 0, 0.1645], ["Cu", "4i", 0.3304, 0, 0.6681]], "relaxed_in": "r²SCAN", "starting_structure": "a calculated one from the Alexandria database"}, "ground_state": {"method": "r²SCAN", "program": "dft", "energy_above_hull_meV_per_atom": 95}, "notes_on_the_results": {"notes": ["By their coarse meshes of k-points, the list's energies can be several meV off.", "The magnetic order is undecided, since the lowest states are too close to rank with confidence. One of them has a net moment of 4.5 μB per formula unit, and the values are for another. Spins are parallel out to 4.56 Å, and opposed in all of the Mn–Mn pairs at 5.23 Å and in all at 5.85 Å. The spins form alternating (001) layers, 5.0 Å apart.", "This is the lowest state found from eight collinear starts. The list's distances and energies, per Mn, are from rougher runs with fewer k-points, on the structure relaxed from parallel spins. With the two compared states relaxed and with the full k-points, this state lies 3.3 meV per Mn below parallel spins. The list leaves out further states, from +26 up."]}}